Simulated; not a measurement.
{"formula": "Hf3ZrRu2", "space_group": "P4/mmm", "property": "Bader charges", "method": {"name": "r²SCAN, with Bader's analysis of the density", "program": "our DFT code", "known_error": "In our tests on over 100 crystals, our DFT code's and VASP's mean charges of an element differed by 0.01 e in the median, and by about 0.3 e at most, in perchlorates, where our DFT code's match a calculation with all the electrons."}, "notes": ["Sites are numbered by element in the order of the structure's list, and are given only where an element's atoms differ by 0.05 e or more.", "A Bader charge is not an oxidation state: in a salt it's usually smaller, and in an alloy it also counts how the atoms share the space.", "Our own script averages the atoms' charges, and gives any maximum of the density on a bond between two like atoms of a non-metal or metalloid to those atoms.", "Electrons between the atoms, as in an electride, count as an atom's unless the density has a maximum there.", "The values leave out spin–orbit coupling."], "structure": {"cell": {"a": 3.239, "c": 10.686}, "sites": [["Hf", "1a", 0, 0, 0], ["Hf", "2g", 0, 0, 0.3012], ["Zr", "1d", 0.5, 0.5, 0.5], ["Ru", "2h", 0.5, 0.5, 0.151]], "relaxed_in": "r²SCAN", "starting_structure": "a calculated one from the Alexandria database"}, "values": {"mean_charges_e": {"Hf": 1.06, "Zr": 0.27, "Ru": -1.68}, "charges_of_unlike_sites_e": {"Hf1": 1.57, "Hf2": 0.8}, "mean_basin_volumes_Å3": {"Hf": 16.0, "Zr": 20.3, "Ru": 21.8}, "electrons_outside_the_atoms_per_formula_unit": 0.09}, "ground_state": {"method": "r²SCAN", "program": "our DFT code", "energy_above_hull_meV_per_atom": 41, "magnetic_order": "none"}, "notes_on_the_results": {"notes": ["The density has maxima away from the nuclei, whose 0.09 electrons per formula unit belong to no atom."]}, "run_times": {"this_property": ["Our DFT code, r²SCAN single point with Bader charges (6 atoms, 768 k-points): 34 s on 4 vCPUs (AMD EPYC)."]}}